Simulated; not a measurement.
{"formula": "HfZnGa6", "space_group": "P4/mmm", "property": "relaxed structure and formation energy", "method": {"name": "r²SCAN", "program": "dft", "known_error": "On alloys and other crystals with few anions or none in our tests, it missed measured formation enthalpies by 0.05 eV per atom and volumes by 1.5% on average. Its competing phases and elements may have used any of our builds. Put on one zero, their energies agreed within 0.13 meV per atom in nine of ten, but about one magnetic run in fifty ended in another state."}, "notes": ["A learned potential took the relaxation's first steps, and DFT finished it. No distortion of lower symmetry was looked for, except any that an order of spins or orbitals brings, so the crystal may be unstable against one.", "The values with spin–orbit coupling rest on a further run, with no atom moved. All the others leave it out.", "The hull is built from a list of measured and predicted phases of these elements, in the same method. Most of those were relaxed by a learned potential and then loosely by DFT, which in a few left the potential's cell as it was.", "In our tests the cohesive energies of 22 transition metals missed by 0.4 eV per atom on average, and a compound carries its elements' errors in proportion.", "The states at the Fermi level are averaged over about 0.1 eV.", "A label such as Ga1 counts that element's sites, in the structure's order.", "The formation energy is relative to hcp Hf, hcp Zn and α-Ga.", "Our list of phases has no other structure of this formula, so none was compared."], "values": {"formation_energy_eV_per_atom": -0.095, "energy_above_hull_meV_per_atom": 116, "cohesive_energy_eV_per_atom": 3.2, "band_gap_eV": 0.0, "states_at_fermi_level_per_eV_per_atom": 0.36, "unenhanced_sommerfeld_coefficient_mJ_per_K2_per_mol_of_atoms": 0.86, "density_g_per_cm3": 8.21, "volume_Å3_per_atom": 16.74, "magnetic_order": "none", "formation_energy_with_spin_orbit_eV_per_atom": -0.094, "band_gap_with_spin_orbit_eV": 0.0, "states_at_fermi_level_with_spin_orbit_per_eV_per_atom": 0.37, "dimensions_of_bonding": 3, "is_polar": false, "nearest_neighbours_Å": {"Zn–Ga": 2.79, "Ga–Ga": 2.82, "Hf–Ga": 2.9}, "neighbours": {"Hf": "12 Ga (8 at 2.90 and 4 at 2.93 Å) [cuboctahedron]", "Zn": "12 Ga (8 at 2.79 and 4 at 2.93 Å) [cuboctahedron]", "Ga1": "8 Ga at 2.84 Å, 2 Hf at 2.93 Å and 2 Zn at 2.93 Å [cuboctahedron]", "Ga2": "2 Zn at 2.79 Å, 8 Ga (2 at 2.82, 4 at 2.84 and 2 at 3.04 Å) and 2 Hf at 2.90 Å [cuboctahedron]"}, "shortest_distances_of_other_pairs_Å": {"Hf–Hf": 3.89, "Zn–Zn": 3.89}, "lowest_mixture_of_other_formulas": [{"formula": "HfZnGa2", "space_group": "P4/mmm", "share_of_atoms": 0.5, "formation_energy_eV_per_atom": -0.422, "structure_is_by_analogy": true}, {"formula": "Ga", "share_of_atoms": 0.5}], "energy_above_that_mixture_meV_per_atom": 116}, "structure": {"cell": {"a": 5.868, "c": 3.89}, "sites": [["Hf", "1a", 0, 0, 0], ["Zn", "1c", 0.5, 0.5, 0], ["Ga", "2f", 0, 0.5, 0], ["Ga", "4k", 0.2594, 0.2594, 0.5]], "relaxed_in": "r²SCAN", "before_relaxation": {"source": "a calculated one from the Alexandria database", "space_group": "P4/mmm", "cell": {"a": 5.965, "c": 3.919}, "sites": [["Hf", "1a", 0, 0, 0], ["Zn", "1c", 0.5, 0.5, 0], ["Ga", "2f", 0, 0.5, 0], ["Ga", "4k", 0.2588, 0.2588, 0.5]]}}, "notes_on_the_results": {"notes": ["No lower state came from starting with parallel or opposed spins."]}, "run_times": {"relaxation_and_ground_state": ["The learned potential PET-MAD, first guess at the structure, which DFT may not use (8 atoms): 12 s on 4 vCPUs (Intel Xeon).", "r²SCAN single point, 10 runs: from 7 s (8 atoms, 250 k-points, light settings) to 27 s (16 atoms, 5×5×5 k-mesh, spin-polarised, light settings) on 4 vCPUs (AMD EPYC), summing to 2.4 min.", "r²SCAN single point (16 atoms, 160 k-points, spin-polarised, light settings): 12 s on 16 vCPUs (AMD EPYC).", "r²SCAN relaxation (8 atoms, 300 k-points, 4 steps): 8 s on 4 vCPUs (AMD EPYC).", "r²SCAN relaxation (8 atoms, 648 k-points, 4 steps): 12 s on 16 vCPUs (AMD EPYC).", "r²SCAN single point with band energies (8 atoms, 320 k-points, bands at 165 k-points): 14 s on 4 vCPUs (AMD EPYC).", "r²SCAN single point with density of states (8 atoms, 128 k-points, 1,024-point k-mesh for the density of states): 17 s on 4 vCPUs (AMD EPYC).", "r²SCAN+SOC single point with density of states (8 atoms, 128 k-points, 1,024-point k-mesh for the density of states): 17 s on 16 vCPUs (AMD EPYC).", "Together these used 24 vCPU-minutes."]}}